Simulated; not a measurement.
{"formula": "Cu(O2)(SeO3)", "space_group": "P2_1/c", "property": "effective masses", "method": {"name": "r²SCAN without spin–orbit coupling or phonons, as the bare bands' conductivity masses, averaged over each edge's carriers at 300 K", "program": "The DFT code and BoltzTraP2 26.3.1"}, "notes": ["A carrier's mass is the harmonic mean over directions.", "The distance to the next band is the least at one k-point, among the states within 0.1 eV of the edge.", "The moments are held in their order, which a real crystal may have lost at 300 K. Another order, even of nearly the same energy, can halve or double a heavy mass.", "The remaining notes are on the crystal's structure and ground state.", "r²SCAN can choose the wrong magnetic order, or give one to a crystal that really has none."], "caution": "Some of these results are doubtful; see the notes after them.", "structure": {"cell": {"a": 5.324, "b": 10.476, "c": 6.878, "beta": 108.53}, "sites": [["Cu", "4e", 0.0504, 0.1192, -0.1142], ["Se", "4e", 0.3661, 0.6562, 0.378], ["O", "4e", 0.1488, 0.7224, 0.8533], ["O", "4e", 0.2216, 0.5464, 0.5108], ["O", "4e", 0.2816, 0.0486, 0.563], ["O", "4e", 0.1626, 0.0555, 0.3825], ["O", "4e", 0.379, 0.2048, -0.0835]], "relaxed_in": "r²SCAN", "starting_structure": "a calculated one from the Alexandria database"}, "values": {"electron_mass_mₑ": 5.6, "electron_masses_by_direction_mₑ": {"at 9° from [101]": 3.7, "at 6° from [10−1]": 7.0, "along b": 7.9}, "electron_density_of_states_mass_mₑ": 4.5, "effective_density_of_conduction_states_at_300_K_per_cm3": 2.4e+20, "distance_to_the_next_conduction_band_of_its_spin_eV": 0.0, "hole_mass_mₑ": 6.0, "hole_masses_by_direction_mₑ": {"at 6° from the normal to the bc plane": 3.6, "at 6° from c": 8.1, "along b": 9.8}, "hole_density_of_states_mass_mₑ": 6.7, "effective_density_of_valence_states_at_300_K_per_cm3": 4.3e+20, "distance_to_the_next_valence_band_of_its_spin_eV": 0.0}, "ground_state": {"method": "r²SCAN", "program": "dft", "energy_above_hull_meV_per_atom": 81, "magnetic_order": "antiferromagnetic"}, "notes_on_the_results": {"notes": ["HSE06 puts a band edge in another valley, so the masses may differ from these.", "The gap of these bands, 1.29 eV, is well under HSE06's, 3.36, but HSE06 can overstate the gaps of such compounds, so either may be the nearer.", "The magnetic cell is twice as large as the crystal's primitive cell. That folds the bands, so the next band can be the same one, brought from another wavevector.", "The remaining notes are on the crystal's structure and ground state.", "The crystal's relaxation moved far from the starting structure.", "Without a U, the gap in r²SCAN of a compound with moments on an open d shell can be several times too narrow."], "on_the_method": {"known_error": "We have no test on magnets or on bands as narrow as its electrons' and holes', whose masses depend strongly on the functional, and whose real carriers often hop as small polarons."}}, "run_times": {"this_property": ["r²SCAN single point with band energies, 8 runs (56 atoms, 60 k-points, spin-polarised): from 64 s (bands at 1 k-point) to 6.7 min (bands at 160 k-points) on 16 vCPUs (Intel Xeon), summing to 34 min.", "BoltzTraP2, band interpolation and Boltzmann transport (56 atoms, 32 bands, 335 irreducible k-points): 6 s on 4 vCPUs (Intel Xeon).", "Together these used 9.0 vCPU-hours."]}}